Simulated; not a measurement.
{"formula": "Hf3P", "space_group": "P4_2/n", "property": "relaxed structure and formation energy", "method": {"name": "r²SCAN", "program": "our DFT code", "known_error": "On compounds other than oxides and halides in our tests, it missed measured formation enthalpies by 0.06 eV per atom and volumes by 1.6% on average. Its competing phases and elements may have used any of our builds. Put on one zero, their energies agreed within 0.13 meV per atom in nine of ten, but about one magnetic run in fifty ended in another state."}, "notes": ["A learned potential took the relaxation's first steps, and DFT finished it. No distortion of lower symmetry was looked for, except any that an order of spins or orbitals brings, so the crystal may be unstable against one.", "The values with spin–orbit coupling rest on a further run, with no atom moved. All the others leave it out.", "The hull is built from a list of measured and predicted phases of these elements, in the same method. Most of those were relaxed by a learned potential and then loosely by DFT, which in a few left the potential's cell as it was.", "In our tests the cohesive energies of 22 transition metals missed by 0.4 eV per atom on average, and a compound carries its elements' errors in proportion.", "The states at the Fermi level are averaged over about 0.1 eV.", "A label such as Hf1 counts that element's sites, in the structure's order.", "The formation energy is relative to hcp Hf and black P (measured enthalpies usually start from red P or else from white P, which lies higher)."], "values": {"formation_energy_eV_per_atom": -0.86, "energy_above_hull_meV_per_atom": 0, "cohesive_energy_eV_per_atom": 6.48, "band_gap_eV": 0.0, "states_at_fermi_level_per_eV_per_atom": 0.54, "unenhanced_sommerfeld_coefficient_mJ_per_K2_per_mol_of_atoms": 1.27, "density_g_per_cm3": 12.47, "volume_Å3_per_atom": 18.86, "magnetic_order": "none", "formation_energy_with_spin_orbit_eV_per_atom": -0.862, "band_gap_with_spin_orbit_eV": 0.0, "states_at_fermi_level_with_spin_orbit_per_eV_per_atom": 0.55, "dimensions_of_bonding": 3, "is_polar": false, "nearest_neighbours_Å": {"Hf–P": 2.66}, "neighbours": {"Hf1": "3 P (1 at 2.66, 1 at 2.78 and 1 at 2.83 Å) and 10 Hf at 2.98 to 3.39 Å", "Hf2": "4 P (2 at 2.71, 1 at 2.72 and 1 at 2.78 Å) and 10 Hf at 3.01 to 3.64 Å", "Hf3": "2 P at 2.69 and 2.76 Å and 12 Hf at 2.92 to 3.39 Å", "P": "9 Hf at 2.66 to 2.83 Å"}, "lowest_mixture_of_other_formulas": [{"formula": "Hf2P", "space_group": "Pnnm", "share_of_atoms": 0.75, "formation_energy_eV_per_atom": -1.096, "structure_is_from": "the Materials Project"}, {"formula": "Hf", "share_of_atoms": 0.25}], "energy_above_that_mixture_meV_per_atom": -38}, "structure": {"origin_choice": 2, "cell": {"a": 10.676, "c": 5.296}, "sites": [["Hf", "8g", 0.0343, 0.5689, 0.2387], ["Hf", "8g", 0.112, 0.2225, 0.0293], ["Hf", "8g", 0.1427, 0.6655, 0.7182], ["P", "8g", 0.0446, 0.2094, 0.5363]], "relaxed_in": "r²SCAN", "before_relaxation": {"source": "a calculated one from the Materials Project", "space_group": "P4_2/n", "origin_choice": 2, "cell": {"a": 10.659, "c": 5.288}, "sites": [["Hf", "8g", 0.0343, 0.5688, 0.2386], ["Hf", "8g", 0.1119, 0.2225, 0.0294], ["Hf", "8g", 0.1428, 0.6653, 0.718], ["P", "8g", 0.0445, 0.2095, 0.5364]]}}, "notes_on_the_results": {"notes": ["Through its 3 P, Hf1 shares edges with 3 Hf, and corners with 18 Hf (Hf–P–Hf 65 to 138°). Through its 4 P, Hf2 shares edges with 7 Hf, and corners with 18 Hf (Hf–P–Hf 68 to 149°). Through its 2 P, Hf3 shares corners with 16 Hf (Hf–P–Hf 65 to 146°).", "Only estimates put some other structures of this formula higher, so one may still be lower. They rest partly on a stored DFT result in VASP's r²SCAN, shifted by a fit to the scale of our DFT code's r²SCAN, and partly on a structure that a learned potential relaxed, and DFT didn't. The nearest are in space groups C2/c and I-4, and are estimated to lie about 15 and 20 meV per atom higher.", "The relaxed crystal is itself among the listed phases, one from the Materials Project, and the Materials Project or the COD lists a sample in its space group.", "No lower state came from starting with parallel spins."]}, "run_times": {"relaxation_and_ground_state": ["The learned potential PET-MAD, first guess at the structure, which DFT may not use (32 atoms): 10 s on 4 vCPUs (AMD EPYC).", "Our DFT code, r²SCAN single point, 5 runs (32 atoms): from 12 s (72 k-points, light settings) to 34 s (160 k-points) on 16 vCPUs (AMD EPYC), summing to 2.0 min.", "Our DFT code, r²SCAN relaxation (32 atoms, 72 k-points, 6 steps): 38 s on 16 vCPUs (AMD EPYC).", "Our DFT code, r²SCAN single point with band energies (32 atoms, 72 k-points, bands at 69 k-points): 59 s on 16 vCPUs (AMD EPYC).", "Our DFT code, r²SCAN single point with density of states (32 atoms, 32 k-points, 256-point k-mesh for the density of states): 31 s on 16 vCPUs (AMD EPYC).", "Our DFT code, r²SCAN+SOC single point with density of states (32 atoms, 32 k-points, 256-point k-mesh for the density of states): 2.4 min on 16 vCPUs (AMD EPYC).", "Together these used 1.7 vCPU-hours."]}}